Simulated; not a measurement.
{"formula": "Na2CaP2S6·8H2O", "space_group": "C2/c", "property": "band gap under pressure", "method": {"name": "r²SCAN+rVV10, from cells of slightly less and more volume with the shape and atoms relaxed, at 0 K", "program": "dft", "known_error": "In our tests of r²SCAN on nine mostly stiff crystals without moments, the gap's dE/d ln V was on average 1.0 eV from the measured one and its dE/dP 7 meV per GPa, though a soft crystal's error per GPa can be many times that."}, "notes": ["Its molecules, chains or layers are only weakly bound to one another, so the modulus, and any slope per GPa, is rough.", "The remaining notes are on the crystal's structure and ground state.", "The gap in r²SCAN+rVV10 is typically 20 to 30% too narrow, by our tests."], "values": {"gap_slope_with_pressure_meV_per_GPa": 71.4, "gap_slope_with_log_volume_eV": -2.05, "least_direct_gap_slope_with_log_volume_eV": -2.05, "hydrostatic_bulk_modulus_GPa": 28.7}, "structure": {"cell": {"a": 14.459, "b": 9.22, "c": 14.057, "beta": 115.59}, "sites": [["Na", "4c", 0.25, 0.25, 0], ["Na", "4e", 0, 0.1712, 0.25], ["Ca", "4e", 0, 0.7468, 0.25], ["H", "8f", 0.0384, 0.3098, 0.9726], ["H", "8f", 0.0535, 0.0218, 0.9197], ["H", "8f", 0.065, 0.0359, 0.6279], ["H", "8f", 0.0838, 0.4404, 0.9403], ["H", "8f", 0.145, 0.5026, 0.7994], ["H", "8f", 0.1375, 0.4378, 0.6971], ["H", "8f", 0.199, 0.0685, 0.8273], ["H", "8f", 0.2173, 0.215, 0.7826], ["P", "8f", 0.1999, 0.2368, 0.5426], ["O", "8f", 0.0074, 0.0422, 0.6469], ["O", "8f", 0.0818, 0.3335, 0.937], ["O", "8f", 0.0952, 0.4597, 0.7338], ["O", "8f", 0.1831, 0.1727, 0.8232], ["S", "8f", 0.0642, 0.326, 0.4471], ["S", "8f", 0.1885, 0.0209, 0.5653], ["S", "8f", 0.2222, 0.1633, 0.316]], "relaxed_in": "r²SCAN+rVV10", "starting_structure": "a measured one from the Crystallography Open Database"}, "ground_state": {"method": "r²SCAN+rVV10", "program": "dft", "energy_above_hull_meV_per_atom": 12, "band_gap_eV": 3.69, "magnetic_order": "none"}, "notes_on_the_results": {"notes": ["With 2% less and more volume (steps of 0.02 in ln V), and the shape and atoms relaxed, the pressure changes by +0.60 and −0.54 GPa, which is a bulk modulus of 28.7 GPa. Each 1% of volume changes a by 0.21%, b by 0.37% and c by 0.42%, and the angles too.", "The r²SCAN+rVV10 gap changes by +41 meV when squeezed and by −41 meV when stretched, so dE/d ln V is −2.05 eV and dE/dP is 71.4 meV per GPa.", "The gap stays direct, so the least direct gap has nearly the same slope."]}, "run_times": {"this_property": ["r²SCAN+rVV10 relaxation in a fixed cell, 7 runs (70 atoms, 63 k-points): from 23 s (1 step) to 83 s (6 steps) on 16 vCPUs (AMD EPYC), summing to 6.3 min.", "r²SCAN+rVV10 single point with band energies, 3 runs (70 atoms, 15 k-points): from 16 s to 21 s (both of those: bands at 23 k-points) on 16 vCPUs (AMD EPYC), summing to 57 s.", "Together these used 1.9 vCPU-hours."]}}